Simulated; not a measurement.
{"formula": "BaSr2Cd4", "space_group": "Immm", "property": "plasma frequency and Fermi velocity", "method": {"name": "r²SCAN", "program": "The DFT code and BoltzTraP2 26.3.1", "known_error": "In our tests on 28 metals, its plasma frequencies missed the measured ones by 13% in the median and were mostly too high, most of all in the magnets Fe and FeSn, at 1.7 and 2.6 times the measured."}, "notes": ["BoltzTraP2 interpolated the bands from 2645 irreducible k-points. The sums over the Fermi surface are at 300 K, without spin–orbit coupling. The plasma frequency is Drude's, unscreened. All electrons are taken to have one mean free path λ, which isn't calculated. Correlations that make electrons heavier are left out."], "structure": {"cell": {"a": 4.413, "b": 5.089, "c": 21.591}, "sites": [["Ba", "2a", 0, 0, 0], ["Sr", "4j", 0.5, 0, 0.3113], ["Cd", "4i", 0, 0, 0.4322], ["Cd", "4j", 0.5, 0, 0.1413]], "relaxed_in": "r²SCAN", "starting_structure": "a calculated one from the Alexandria database"}, "values": {"plasma_frequency_eV": 3.41, "rms_fermi_velocity_1e5_m_per_s": 4.2, "resistivity_times_mean_free_path_1e-16_ohm_m2": 20.0, "lowest_plasma_frequency_eV": 3.1, "highest_plasma_frequency_eV": 3.64, "resistivity_times_mean_free_path_along_best_axis_1e-16_ohm_m2": 17.9, "resistivity_times_mean_free_path_along_worst_axis_1e-16_ohm_m2": 25.2}, "ground_state": {"method": "r²SCAN", "program": "dft", "energy_above_hull_meV_per_atom": 23, "magnetic_order": "none"}, "notes_on_the_results": {"notes": ["The plasma frequency is 3.64 eV along b, 3.47 along a and 3.10 along c, with a root mean square of 3.41. On their own k-mesh, these sums have 0.88 states per eV and atom at the Fermi level.", "The resistivity times λ is 17.9 × 10⁻¹⁶ Ω m² along a, 18.5 along b and 25.2 along c, with a harmonic mean of 20.0."]}, "run_times": {"this_property": ["r²SCAN single point with band energies (7 atoms, 200 k-points, bands at 73 k-points): 36 s on 4 vCPUs (Intel Xeon).", "r²SCAN single point with band energies, 8 runs (7 atoms, 200 k-points): from 11 s (bands at 176 k-points) to 64 s (bands at 2,645 k-points) on 16 vCPUs (Intel Xeon), summing to 3.6 min.", "BoltzTraP2, band interpolation and Boltzmann transport, 5 runs (7 atoms, 7 bands): from 6 s (73 irreducible k-points) to 38 s (2,645 irreducible k-points) on 4 vCPUs (Intel Xeon), summing to 66 s.", "Together these used 65 vCPU-minutes."]}}